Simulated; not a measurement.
{"formula": "Y2CrMnSi2C", "space_group": "Cm", "property": "orbital make-up of the electronic states", "method": {"name": "r²SCAN, with Löwdin's projections of the states", "program": "our DFT code", "known_error": "In our tests on 61 crystals, our DFT code and VASP agreed within 0.05 eV on a centre and 1 point on a share nine times in ten, but another choice of orbitals often changes a share by 10 to 60% of itself, and typically moves a centre by 0.1 eV, or by 0.3 for an early metal's d and 0.7 for a metal's p."}, "notes": ["Our DFT code projects the states on free atoms' orbitals, made orthogonal by Löwdin's method, and our own script averages over energy, so counts and shares are approximate.", "A shell's centre is the mean energy of the middle 80% of its filled states, over all its element's atoms, and its marks are the means around their 10% and 90% points. Its count includes its share of the bonds, so a formally empty shell has one too.", "Energies are from the Fermi level, and states are counted down to −12 eV, or −17 for Y 4d, Cr 3d, Si 3p and C 2p. A shell may have gaps between its marks, so its centre is a mean and needn't be a level. Weight in a distant band can pull a mark far out, and the centre too.", "Densities of states are of both spins, and are converged to about 5%, except beside narrow peaks and in dips. Those at the Fermi level are averaged over about 0.1 eV, so beside a steep edge they take in its tail.", "The rest of the states lies in shells that aren't named, such as most elements' outer s, or in no orbital, as between the atoms. Most metals' empty p shells aren't projected on, so their neighbours' counts and shares take in part of that weight.", "The d shell of Y is wide enough to take in part of the neighbours' states, so its weight in the filled states and at the Fermi level can be too high.", "The remaining notes are on the crystal's structure and ground state.", "r²SCAN puts the magnetic metals Cr, Fe and Co too low in energy beside many of their compounds, so one that has been made can seem unstable, most of all where that element is among its competing phases.", "r²SCAN can give a metal moments that are too large, or that the real one lacks, and can choose the wrong order."], "structure": {"cell": {"a": 10.852, "b": 3.815, "c": 7.024, "beta": 127.37}, "sites": [["Y", "2a", 0, 0, 0], ["Y", "2a", 0.1377, 0, 0.5794], ["Cr", "2a", 0.3645, 0, 0.2056], ["Mn", "2a", 0.7724, 0, 0.3719], ["Si", "2a", 0.4295, 0, 0.6127], ["Si", "2a", 0.7056, 0, 0.9645], ["C", "2a", 0.567, 0, 0.2895]], "relaxed_in": "r²SCAN", "starting_structure": "a calculated one from the Open Quantum Materials Database"}, "values": {"filled_shells": {"Y 4d": {"electrons_per_atom": 2.1, "centre_eV": null, "lower_mark_eV": null, "upper_mark_eV": -0.5}, "Cr 3d": {"electrons_per_atom": 5.1, "centre_eV": -2.19, "lower_mark_eV": -4.5, "upper_mark_eV": -0.6}, "Mn 3d": {"electrons_per_atom": 5.7, "centre_eV": -2.65, "lower_mark_eV": -4.3, "upper_mark_eV": -0.8}, "Si 3p": {"electrons_per_atom": 3.1, "centre_eV": -3.03, "lower_mark_eV": -5.6, "upper_mark_eV": -1.1}, "C 2p": {"electrons_per_atom": 3.3, "centre_eV": -3.04, "lower_mark_eV": -4.5, "upper_mark_eV": -1.2}}, "states_at_the_fermi_level_per_eV_per_atom": 0.24, "mean_states_per_eV_per_atom_in_ranges_from_the_fermi_level": {"−1.5 to 0 eV": 0.6, "−0.3 to 0 eV": 0.38, "0 to 0.3 eV": 0.27, "0 to 1.5 eV": 0.53}, "shares_at_the_fermi_level_percent": {"Cr 3d": 28, "Y 4d": 23, "Mn 3d": 22, "Si 3p": 15, "C 2p": 5, "the rest": 7}, "states_at_the_fermi_level_per_eV_per_atom_of_its_element": {"Y 4d": 0.19, "Cr 3d": 0.46, "Mn 3d": 0.37, "Si 3p": 0.12, "C 2p": 0.075}}, "ground_state": {"method": "r²SCAN", "program": "our DFT code", "energy_above_hull_meV_per_atom": 3, "magnetic_order": "ferrimagnetic"}, "notes_on_the_results": {"notes": ["Part of Y 4d lies far down, among the s bands, which pull its lower mark down to −8.3 eV, and can pull its centre too, which comes out at −2.72 eV, so neither is given as a value.", "Within 1.5 eV of the Fermi level the density of states, per eV and atom and averaged over about 0.1 eV, is highest (0.92) at −1.40 eV. Within 1.5 eV of the Fermi level it is lowest (0.22) at +0.05 eV."]}, "run_times": {"this_property": ["Our DFT code, r²SCAN single point with density of states (7 atoms, 11×11×11 k-mesh, 20×20×20 k-mesh for the density of states, spin-polarised): 4.6 min on 16 vCPUs (AMD EPYC)."]}}